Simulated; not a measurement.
{"material": "amorphous SiO₂/largely crystalline HfO₂ with an oxide layer of 75% Be and 25% Ge", "family": "dipole layers between amorphous silica and largely crystalline hafnia", "design": {"dopant": "Be", "codopant": "Ge", "share": 25}, "added_cations_1e14_per_cm2": {"Be": 5.44, "Ge": 1.81}, "method": "Learned potentials made this structure. NEP89 quenched the two films, and PET-MAD relaxed them, and then, with every mass set to 25 u, melted the middle of the stack at 5000 K, held it at 3200 K for 4.5 ps, cooled it to 1400 K in 9 ps and then to 100 K, and relaxed it. r²SCAN at 500 eV (PAW, Γ point, dipole correction) then relaxed it for up to 12 steps, towards 0.12 eV/Å. Atoms tagged 0 stayed where the potentials put them, and those tagged 2 moved as one body. The undoped stacks' and crystalline oxides' values were calculated beforehand in the DFT code, with the same PAW files. A threshold shift is the vacuum step of a blank, which is the same stack with a layer of HfO₂, less this stack's.", "check_against_measurements": "This method missed its check: for six elements, differences between mean shifts were 0.32 V off, where 0.25 was allowed and predicting no change gives 0.44. That supports a large change's direction, and not its size. The other quantities are unchecked. No measured shift was compared for Be. No measured shift was compared for Ge.", "limits": "There is no silicon channel, gate metal or fixed charge, and the layer was put at the interface by hand. The potentials have no explicit long-range electrostatics. PET-MAD's energies favour large dipoles more than r²SCAN's do, so it probably exaggerates differences between layers. The slab's free faces can set its gap. The melt's height is fixed by an assumed volume for each oxide, which the added thickness mostly repeats.", "note": "This is one small glass. Its step scatters from glass to glass by 0.6 to 1.2 V, depending on the layer, so only the mean of many is a prediction. A state's shares are as the DFT code divides it among the atoms, and another division would give other shares.", "zero_of_the_shifts": "The blank only adds HfO₂ to HfO₂, which should shift nothing, yet its vacuum step lies 0.26 ± 0.05 V from that of the stack with no layer, for an unknown cause. So the zero of these shifts is unsure by about that much, and those from the blank were mostly more negative than the measured ones.", "threshold_shift_of_all_cells_V": {"mean": 0.095, "standard_error": 0.079, "cells": 124, "mean_from_the_stack_with_no_layer": 0.355}, "r2SCAN": {"vacuum_step_hafnia_less_silica_eV": -1.458, "slab_gap_eV": 3.453, "highest_filled_state_shares": {"O": 0.95, "Si": 0.03, "Hf": 0.0, "Be": 0.02, "Ge": 0.0}, "lowest_empty_state_shares": {"O": 0.41, "Si": 0.0, "Hf": 0.59, "Be": 0.0, "Ge": 0.0}, "threshold_shift_V": 0.313, "largest_force_left_eV_per_angstrom": 0.138, "dopants": {"Be": {"effective_coordination_number": 3.32, "oxygen_bond_angstrom": 1.588, "share_of_its_oxygens_on_Si": 0.59, "share_of_its_oxygens_on_Hf": 0.41}, "Ge": {"effective_coordination_number": 3.93, "oxygen_bond_angstrom": 1.757, "share_of_its_oxygens_on_Si": 0.38, "share_of_its_oxygens_on_Hf": 0.38}}, "Si_O_Si_bridges": 42, "oxygens_on_one_Si": 12, "O_O_bonds": 0}, "structure_from_the_learned_potentials": {"cell_angstrom": [10.5, 10.5, 28.0], "elements": "O O O O O O O O O Si O O Si Si O Si Si Si O O O O O O O Si O O O O O Si O O O O O O O O O O Si Si Si O Si O O O Si O O O Si Si O O Si Si Si O Si O Si Si O O Si O Si Si O Hf O O Hf Hf Hf O O Hf Hf O O O O Hf O O O O Hf Hf Hf Hf Hf O O O O Hf Hf O O O Hf O Hf O O O Hf Hf O O Hf O O Hf O Hf O O O Hf Hf O O O O O O Hf O O O O O O O O O O Be O O Be Be Be Ge O O Be O O O Be O O O Ge", "tags": "011011101101010001010010001001110010000111001101111111010001000001001111211122121221111211221111112221122222122211212222221212211111221222121111111111111111111111", "positions_angstrom": [[2.528, 2.356, 7.827], [2.949, 8.649, 10.543], [0.577, 9.683, 10.339], [9.384, 2.866, 5.554], [2.468, 0.506, 11.561], [2.874, 3.869, 11.095], [3.197, 1.291, 16.123], [5.701, 1.542, 8.212], [4.22, 1.87, 10.291], [2.823, 7.244, 9.804], [9.777, 0.232, 5.824], [2.121, 6.195, 10.756], [1.121, 2.605, 8.601], [1.664, 1.603, 15.551], [4.651, 5.591, 5.285], [5.046, 5.304, 8.439], [5.757, 1.38, 6.6], [9.536, 9.66, 9.905], [10.267, 6.33, 7.64], [5.42, 1.818, 14.46], [6.161, 8.542, 7.942], [0.676, 4.146, 8.445], [6.571, 8.32, 12.746], [8.3, 8.687, 6.273], [2.06, 7.514, 8.425], [2.782, 2.344, 6.209], [4.327, 9.821, 12.857], [6.246, 7.569, 5.499], [6.214, 5.723, 7.407], [8.777, 0.392, 10.666], [8.966, 8.205, 10.336], [2.748, 5.218, 11.972], [2.756, 3.814, 5.521], [6.211, 10.37, 6.125], [6.932, 2.258, 10.353], [10.495, 1.789, 7.76], [9.468, 9.701, 8.279], [2.093, 6.323, 6.116], [4.251, 1.66, 5.986], [5.527, 8.992, 10.481], [1.437, 2.138, 10.103], [6.927, 6.77, 9.784], [6.706, 8.83, 6.445], [8.045, 3.649, 6.141], [5.665, 9.437, 12.085], [6.51, 0.296, 12.006], [3.29, 5.213, 6.103], [6.363, 6.011, 13.929], [1.413, 8.85, 12.734], [4.494, 6.797, 9.253], [7.622, 1.271, 11.431], [5.456, 4.066, 9.336], [3.383, 2.138, 12.807], [1.812, 4.945, 13.256], [1.117, 7.121, 7.154], [1.836, 9.549, 11.314], [1.428, 1.684, 5.56], [7.371, 4.934, 5.313], [9.78, 4.975, 8.406], [2.825, 2.241, 11.113], [6.162, 5.963, 5.802], [6.855, 2.518, 6.164], [9.676, 9.382, 6.708], [8.59, 4.231, 7.581], [10.389, 1.69, 6.128], [5.871, 7.906, 9.394], [3.717, 4.89, 7.633], [0.492, 8.458, 6.463], [7.39, 7.047, 13.335], [9.218, 5.497, 9.826], [5.531, 2.43, 9.57], [8.39, 6.704, 10.53], [3.592, 9.042, 22.715], [3.786, 4.247, 17.016], [10.486, 0.247, 19.112], [5.408, 5.438, 17.039], [1.843, 2.642, 22.285], [1.844, 7.891, 22.283], [0.083, 4.178, 17.292], [7.095, 6.602, 22.652], [3.375, 2.756, 18.418], [3.592, 5.227, 21.185], [5.343, 7.89, 22.284], [8.685, 0.251, 17.172], [7.104, 2.752, 18.703], [7.421, 3.703, 15.178], [7.146, 5.484, 18.952], [0.096, 10.477, 21.184], [0.192, 8.845, 15.398], [1.894, 5.301, 17.063], [0.091, 3.792, 22.709], [5.342, 9.357, 20.896], [1.899, 1.286, 18.562], [5.326, 1.664, 18.603], [5.379, 6.822, 18.519], [10.439, 9.617, 17.348], [7.202, 4.131, 17.098], [5.454, 0.359, 16.917], [0.094, 6.603, 22.651], [3.594, 1.352, 22.658], [1.844, 4.106, 20.893], [7.079, 9.464, 17.51], [3.764, 9.492, 17.04], [8.845, 9.361, 20.892], [1.845, 1.38, 20.703], [8.846, 6.632, 20.697], [8.843, 2.64, 22.278], [0.094, 9.044, 22.709], [8.921, 1.698, 18.578], [7.09, 3.79, 22.704], [5.34, 1.378, 20.697], [7.094, 1.351, 22.648], [8.851, 6.794, 18.533], [1.901, 6.658, 18.617], [5.343, 6.629, 20.7], [7.154, 8.001, 18.889], [5.341, 2.641, 22.278], [8.842, 4.109, 20.89], [8.849, 1.381, 20.696], [0.092, 5.226, 21.183], [1.846, 6.628, 20.7], [7.093, 10.474, 21.182], [0.216, 7.882, 18.44], [3.593, 3.793, 22.711], [1.908, 9.831, 17.719], [7.092, 5.226, 21.183], [3.593, 10.475, 21.189], [0.078, 5.426, 19.023], [5.493, 8.296, 17.006], [8.967, 3.005, 17.069], [3.658, 5.459, 19.026], [3.765, 0.257, 19.015], [1.846, 9.355, 20.891], [8.844, 7.893, 22.28], [6.957, 0.233, 19.079], [3.593, 6.601, 22.655], [0.093, 1.351, 22.655], [5.341, 4.107, 20.889], [3.483, 7.87, 18.335], [7.094, 9.042, 22.708], [5.372, 2.875, 16.88], [0.362, 2.778, 18.706], [8.502, 7.594, 14.32], [8.733, 8.26, 16.9], [4.908, 1.598, 15.903], [8.193, 6.355, 12.063], [4.155, 5.886, 12.334], [5.324, 5.308, 13.099], [3.546, 0.597, 12.716], [9.293, 8.07, 15.403], [6.78, 2.856, 13.84], [8.957, 5.479, 17.008], [8.017, 2.17, 12.758], [2.172, 4.142, 14.464], [1.436, 0.628, 14.267], [5.532, 3.751, 12.959], [1.242, 3.205, 15.448], [4.364, 2.948, 13.761], [2.96, 8.914, 15.321], [3.634, 3.917, 14.996], [0.673, 1.134, 16.747], [1.571, 9.352, 14.384]]}, "structure_after_r2SCAN": {"cell_angstrom": [10.5, 10.5, 28.0], "elements": "O O O O O O O O O Si O O Si Si O Si Si Si O O O O O O O Si O O O O O Si O O O O O O O O O O Si Si Si O Si O O O Si O O O Si Si O O Si Si Si O Si O Si Si O O Si O Si Si O Hf O O Hf Hf Hf O O Hf Hf O O O O Hf O O O O Hf Hf Hf Hf Hf O O O O Hf Hf O O O Hf O Hf O O O Hf Hf O O Hf O O Hf O Hf O O O Hf Hf O O O O O O Hf O O O O O O O O O O Be O O Be Be Be Ge O O Be O O O Be O O O Ge", "tags": "011011101101010001010010001001110010000111001101111111010001000001001111211122121221111211221111112221122222122211212222221212211111221222121111111111111111111111", "positions_angstrom": [[2.528, 2.356, 7.827], [3.105, 8.764, 10.324], [0.669, 9.644, 10.276], [9.384, 2.866, 5.554], [2.487, 0.55, 11.535], [2.974, 3.89, 11.034], [3.769, 1.069, 16.03], [5.701, 1.542, 8.212], [4.294, 1.856, 10.282], [2.907, 7.282, 9.76], [9.777, 0.232, 5.824], [2.322, 6.278, 10.829], [1.121, 2.605, 8.601], [2.265, 1.303, 15.384], [4.651, 5.591, 5.285], [5.046, 5.304, 8.439], [5.757, 1.38, 6.6], [9.62, 9.604, 9.877], [10.267, 6.33, 7.64], [5.818, 1.689, 14.266], [6.161, 8.542, 7.942], [0.676, 4.146, 8.445], [6.621, 8.409, 12.904], [8.3, 8.687, 6.273], [2.06, 7.514, 8.425], [2.782, 2.344, 6.209], [4.356, 9.852, 12.799], [6.246, 7.569, 5.499], [6.214, 5.723, 7.407], [8.862, 0.34, 10.585], [9.069, 8.158, 10.333], [2.997, 5.214, 11.955], [2.756, 3.814, 5.521], [6.211, 10.37, 6.125], [7.02, 2.252, 10.281], [10.495, 1.789, 7.76], [9.468, 9.701, 8.279], [2.093, 6.323, 6.116], [4.251, 1.66, 5.986], [5.652, 8.903, 10.541], [1.481, 2.18, 10.107], [7.009, 6.75, 9.721], [6.706, 8.83, 6.445], [8.045, 3.649, 6.141], [5.737, 9.465, 12.104], [6.589, 0.306, 11.916], [3.29, 5.213, 6.103], [6.512, 6.033, 13.991], [1.708, 8.691, 12.534], [4.547, 6.799, 9.226], [7.728, 1.234, 11.316], [5.487, 4.07, 9.328], [3.526, 2.173, 12.785], [2.186, 4.914, 13.322], [1.117, 7.121, 7.154], [1.984, 9.571, 11.174], [1.428, 1.684, 5.56], [7.371, 4.934, 5.313], [9.78, 4.975, 8.406], [2.911, 2.253, 11.086], [6.162, 5.963, 5.802], [6.855, 2.518, 6.164], [9.676, 9.382, 6.708], [8.59, 4.231, 7.581], [10.389, 1.69, 6.128], [5.937, 7.882, 9.389], [3.717, 4.89, 7.633], [0.492, 8.458, 6.463], [7.485, 7.109, 13.367], [9.259, 5.459, 9.854], [5.589, 2.439, 9.557], [8.437, 6.684, 10.52], [4.267, 8.631, 22.491], [4.422, 3.885, 16.918], [11.159, -0.141, 18.884], [6.058, 5.063, 16.882], [2.518, 2.23, 22.061], [2.519, 7.479, 22.058], [0.701, 3.809, 17.064], [7.77, 6.19, 22.427], [4.064, 2.361, 18.327], [4.267, 4.815, 20.96], [6.018, 7.478, 22.059], [9.339, -0.138, 16.958], [7.765, 2.333, 18.514], [7.93, 3.564, 14.99], [7.823, 5.089, 18.751], [0.772, 10.066, 20.96], [0.766, 8.518, 15.138], [2.518, 4.908, 16.889], [0.766, 3.381, 22.484], [6.017, 8.946, 20.671], [2.576, 0.896, 18.336], [5.99, 1.252, 18.391], [6.036, 6.455, 18.312], [11.097, 9.224, 17.128], [7.834, 3.77, 16.954], [6.066, -0.004, 16.643], [0.769, 6.191, 22.427], [4.27, 0.941, 22.433], [2.519, 3.695, 20.669], [7.732, 9.069, 17.253], [4.414, 9.078, 16.823], [9.521, 8.95, 20.667], [2.521, 0.968, 20.479], [9.522, 6.22, 20.473], [9.518, 2.228, 22.054], [0.769, 8.633, 22.485], [9.592, 1.305, 18.341], [7.766, 3.379, 22.48], [6.015, 0.966, 20.473], [7.77, 0.94, 22.424], [9.521, 6.416, 18.322], [2.539, 6.27, 18.41], [6.018, 6.218, 20.475], [7.815, 7.61, 18.652], [6.017, 2.229, 22.054], [9.518, 3.698, 20.666], [9.524, 0.97, 20.471], [0.768, 4.814, 20.959], [2.521, 6.217, 20.475], [7.769, 10.063, 20.958], [0.894, 7.494, 18.236], [4.268, 3.382, 22.486], [2.566, 9.45, 17.486], [7.768, 4.815, 20.958], [4.268, 10.064, 20.964], [0.723, 5.032, 18.817], [6.134, 7.91, 16.801], [9.582, 2.628, 16.842], [4.311, 5.068, 18.816], [4.44, -0.176, 18.779], [2.521, 8.943, 20.667], [9.52, 7.481, 22.055], [7.596, -0.196, 18.841], [4.268, 6.19, 22.43], [0.769, 0.94, 22.43], [6.016, 3.696, 20.664], [4.129, 7.468, 18.11], [7.769, 8.631, 22.484], [6.003, 2.517, 16.714], [1.036, 2.38, 18.436], [8.682, 7.678, 14.258], [9.416, 7.873, 16.717], [5.471, 1.301, 15.716], [8.188, 6.39, 12.054], [4.448, 5.818, 12.239], [5.587, 5.261, 13.076], [3.419, 0.592, 12.85], [9.801, 7.843, 15.16], [7.133, 2.794, 13.698], [9.602, 5.116, 16.798], [8.296, 2.091, 12.583], [2.652, 3.941, 14.374], [2.226, 0.298, 14.086], [5.866, 3.712, 12.876], [1.754, 2.864, 15.264], [4.72, 2.827, 13.639], [3.54, 8.472, 15.124], [4.111, 3.725, 14.916], [1.271, 0.707, 16.495], [2.198, 8.972, 14.166]]}, "run_times": ["melt and quench of 2 cells with the learned potential PET-MAD, 64 runs (162 atoms): 2,275 to 5,627 s each on 4 vCPUs (AMD EPYC, Intel Xeon).", "r²SCAN relaxation, 128 runs (162 atoms): 109 to 960 s each on 16 vCPUs (AMD EPYC, Intel Xeon).", "HSE06 single point, 4 runs (162 atoms): 334 to 816 s each on 16 vCPUs (AMD EPYC, Intel Xeon)."]}